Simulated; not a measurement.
{"formula": "AuIn5S8", "space_group": "F-43m", "property": "Seebeck coefficient against doping and temperature", "of": {"carriers": "holes"}, "method": {"name": "Boltzmann equation at a constant relaxation time, on HSE06's bands with spin–orbit coupling, as our own script fitted them to its levels and r²SCAN's", "program": "The DFT code and BoltzTraP2 26.3.1", "known_error": "In our tests on five undoped semimetals at 300 K, it had the wrong sign in two, and missed the measured coefficients by 8 to 79 μV/K, while it gave another, Fe₂VAl, a false gap of about 1 eV. In later tests with the DFT code on ScAs and WSi₂, whose bands overlap by over 1 eV, it had the right signs, and missed their small coefficients by up to 7 μV/K. In our tests on 16 doped crystals with gaps under 1 eV in r²SCAN, it missed 66 measured coefficients by 20 μV/K in the median, and nine in ten by under 70."}, "notes": ["BoltzTraP2 interpolated the bands from 119 k-points that symmetry leaves distinct, and misses further points near the edges by about 2 meV.", "Each mass is that of one parabolic band with as many holes and the same conductivity or Seebeck coefficient. Those are of the holes alone, and count the undoped crystal's own among them.", "While one sign of carrier conducts, the coefficient depends on how the relaxation time changes with energy, and not on its length. The second set of values has scattering in proportion to the density of states, which in doped crystals missed measurements by more, nearly always falling short, and sometimes had the wrong sign.", "Doping only moves the Fermi level in the static crystal's bands, which is crude at 10²¹ per cm³. Phonon drag and polarons are left out, and whether the crystal can be so doped or so heated isn't calculated.", "The remaining notes are on the crystal's structure and ground state.", "The ground state's two gaps alone don't show whether spin–orbit coupling has inverted the bands."], "caution": "Some of these results are doubtful; see the notes after them.", "structure": {"cell": {"a": 10.857}, "sites": [["Au", "4a", 0, 0, 0], ["In", "4c", 0.25, 0.25, 0.25], ["In", "16e", 0.6305, 0.6305, 0.6305], ["S", "16e", 0.3838, 0.3838, 0.3838], ["S", "16e", 0.8684, 0.8684, 0.8684]], "relaxed_in": "r²SCAN", "starting_structure": "a calculated one from the Alexandria database"}, "values": {"net_doping_per_cm3": [1e+18, 1e+19, 1e+20, 1e+21], "seebeck_coefficient_microvolt_per_K": {"300 K": [737, 538, 340, 142], "600 K": [44, 568, 390, 190], "900 K": [-220, 32, 398, 214]}, "seebeck_coefficient_with_scattering_by_density_of_states_microvolt_per_K": {"300 K": [710, 516, 321, 144], "600 K": [-468, -436, 347, 209], "900 K": [-236, -320, -299, 215]}, "conductivity_over_relaxation_time_1e18_per_ohm_m_s": {"300 K": [0.014, 0.14, 1.4, 13], "600 K": [0.03, 0.12, 1.2, 11], "900 K": [0.5, 0.28, 1.1, 11]}, "undoped_seebeck_coefficient_microvolt_per_K": {"600 K": -345, "900 K": -227}, "undoped_seebeck_coefficient_with_scattering_by_density_of_states_microvolt_per_K": {"600 K": -362, "900 K": -223}, "undoped_conductivity_over_relaxation_time_1e18_per_ohm_m_s": {"600 K": 0.064, "900 K": 0.57}, "undoped_carriers_of_each_sign_per_cm3": {"600 K": 3e+17, "900 K": 3e+18}, "fermi_level_below_the_valence_band_top_eV": {"300 K": [-0.16, -0.1, -0.04, 0.03], "600 K": [-0.37, -0.25, -0.13, 0.0], "900 K": [-0.49, -0.41, -0.23, -0.04]}, "conductivity_mass_in_electron_masses": {"300 K": [2.0, 2.0, 2.0, 2.2], "600 K": [2.3, 2.3, 2.3, 2.5], "900 K": [2.6, 2.6, 2.6, 2.7]}, "seebeck_mass_in_electron_masses": {"300 K": [6.6, 6.6, 6.5, 5.7], "600 K": [4.8, 4.8, 4.8, 4.4], "900 K": [3.9, 3.9, 3.9, 3.6]}, "highest_power_factor_over_relaxation_time_1e10_W_per_m_K2_s": {"300 K": 28, "600 K": 42, "900 K": 48}, "doping_at_that_power_factor_per_cm3": {"300 K": 7e+20, "600 K": 1e+21, "900 K": 1e+21}, "seebeck_coefficient_at_that_power_factor_microvolt_per_K": {"300 K": 179, "600 K": 190, "900 K": 214}, "gap_of_these_bands_eV": 0.56}, "ground_state": {"method": "r²SCAN", "program": "dft", "energy_above_hull_meV_per_atom": 22, "magnetic_order": "none"}, "notes_on_the_results": {"notes": ["The bands are r²SCAN's, corrected by a fit to HSE06's own levels at 33 k-points. Near the edges the fit misses a point that is left out of it by about 1 meV, on average.", "The bands have a gap of 0.56 eV, against a gap of 0.09 eV in r²SCAN with spin–orbit coupling.", "Within 0.3 eV of their top, the valence bands have maxima at a point near k = (0.47, 0.47, 0) (12 valleys, in one spin–orbit branch), at a point near k = (0.26, 0.26, 0.26) (8 valleys, in one spin–orbit branch, 0.10 eV lower), at L (4 valleys, in one spin–orbit branch, 0.11 eV lower) and at Γ (one valley, 0.15 eV lower). Here k is in the reciprocal axes of the conventional cell. Valleys with a barrier of under 15 meV between them count as one. Where the coupling parts the spins, a valley that is named for a point may lie beside it.", "The undoped crystal's own electrons and holes change the coefficient by 10 μV/K or more up to 10¹⁹ per cm³ at 600 K and up to 10²⁰ at 900 K, and the second set's often at heavier doping and lower temperature too. Those values, of which some even have their sign reversed, hang on the gap, and on giving electrons and holes the same relaxation time.", "The undoped values hang on the gap, and the coefficient above all on the assumption that electrons and holes have the same relaxation time. At 300 K the gap is too wide for the sums to give them.", "The highest power factor is sought among the dopings of 10¹⁷ to 10²¹ per cm³ that give the coefficient the carriers' own sign, and leave the Fermi level within 0.5 eV of the gap. At 600 and 900 K it is still rising at one of those limits.", "The remaining notes are on the crystal's structure and ground state.", "In r²SCAN, a gap as narrow as this crystal's is often half the real one, or less."]}, "run_times": {"this_property": ["r²SCAN+SOC single point with band energies, 6 runs (14 atoms, 4×4×4 k-mesh): from 10 s (bands at 12 k-points) to 50 s (bands at 64 k-points) on 16 vCPUs, summing to 2.2 min.", "Gaussian-process model of a hybrid's correction to the bands, 3 runs: 1 to 2 s each on 4 vCPUs (AMD EPYC), summing to 4 s.", "HSE06+SOC single point with band energies, 2 runs (14 atoms, 16 k-points, light settings): 5.2 min (bands at 12 k-points) and 16 min (bands at 18 k-points) on 16 vCPUs (Intel Xeon).", "BoltzTraP2, band interpolation and Boltzmann transport (14 atoms, 18 bands, 119 irreducible k-points): 6 s on 4 vCPUs (AMD EPYC).", "BoltzTraP2, band interpolation and search for valleys (14 atoms, 18 bands, 119 irreducible k-points): 6 s on 4 vCPUs (AMD EPYC).", "Together these used 6.2 vCPU-hours."]}}